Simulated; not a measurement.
{"material": "amorphous Ge₂₃In₉Sb₅Se₆₃", "family": "selector and phase-change alloys", "design": {"base": "Se", "second": "Sb", "second_percent": 5, "third": "Ge", "third_percent": 23, "fourth": "In", "fourth_percent": 9}, "nominal_atomic_percent": {"Ge": 23.0, "In": 9.0, "Sb": 5.0, "Se": 63.0}, "method": "One cell of this glass, which learned potentials quenched from the melt and DFT then relaxed. One cell's values scatter about the glass's. The melts were cooled under a load, which was chosen to bring six trial glasses near their measured densities. So fast a quench leaves more disorder than a real glass has, and the composition may really crystallise or unmix. VASP then calculated the cells in r²SCAN+rVV10 at one k-point, without spin. A cell counts as relaxed if no force is over 0.15 eV/Å. A learned potential proposes how the ions follow a strain or a field, and directions in which it slides are pinned. That can leave one cell's modulus a fifth too high. The moduli are Voigt's averages, an upper bound. Neighbours are counted within 0.4 Å of the sum of their covalent radii but not across four-membered rings, and their means are over the atoms. The mean bond length averages each kind of bond's median. The formation energy is from the elements' crystals and molecules, whose runs had their own cutoff and k-meshes, with no correction. The electrons' responses are plain r²SCAN's. The spectrum is of independent electrons on a finer mesh, with the empty bands raised by HSE06's shift. Tauc's line is fitted where α is 100,000 to 400,000 per cm. The index is at 1550 nm, from that spectrum alone. The index leaves out the defects' absorption, below the Tauc gap or under 0.25 eV in r²SCAN. A nearly gapless cell's index can be a fifth from the others'.", "check_against_measurements": {"summary": "Against measurements on chalcogenide films and glasses, this method's mean error, and its root-mean-square error in a change, were: density 3% low and 4% (32 cases, and 1 with no value); Young's modulus 14% low and 20% (32 cases); index 7% high and 11% (18 cases); dielectric constant κ 4% high and 24% (8 cases, and 2 with no value); Tauc gap 22% low and 29% (27 cases). Over amorphous materials of all sorts, they were 1% high and 2% for 50 bond lengths, and 1% high and 13% for 53 coordination numbers. Between like materials the Tauc gap did no better than predicting no change. There were too few cases to judge dielectric constant κ. No formation energy or thermal conductivity was compared.", "properties": {"density": {"bar": "met", "least_change_taken_as_resolved": "10%"}, "Young's modulus": {"bar": "missed, with an error in a change of 20%, against a bar of 13% and 44% for predicting no change", "least_change_taken_as_resolved": "22%"}, "refractive index": {"bar": "missed, with an error in a change of 11%, against a bar of 3.5% and 22% for predicting no change", "least_change_taken_as_resolved": "13%"}, "mean bond length": {"bar": "missed, with an error in a change of 2.7% among films, against a bar of 2% and 22% for predicting no change", "least_change_taken_as_resolved": "4%"}, "mean coordination number": {"bar": "missed, with an error in a change of 13% (15% among films), against a bar of 10% and 69% for predicting no change", "least_change_taken_as_resolved": "17%"}}, "failed": {"Tauc gap, between like materials": "an error in a change of 29%, against a bar of 9% and 24% for predicting no change"}}, "atoms_in_the_cell": {"Ge": 23, "In": 9, "Sb": 5, "Se": 63}, "density_g_per_cm3": 4.69, "youngs_modulus_gpa": 18.83, "mean_coordination": 2.86, "mean_bond_length_angstrom": 2.493, "formation_energy_ev_per_atom": -0.276, "static_dielectric_constant": 12.354, "refractive_index": 2.693, "tauc_gap_ev": 1.497, "bulk_modulus_gpa": 17.145, "shear_modulus_gpa": 7.149, "electronic_dielectric_constant": 6.995, "hse06_gap_between_levels_at_gamma_ev": 1.268, "failures": [], "structure_from_the_learned_potential": {"cubic_cell_side_angstrom": 14.292, "positions_angstrom": {"Ge": [[13.794, 11.144, 1.763], [12.454, 2.634, 1.356], [11.605, 9.668, 13.5], [3.337, 6.235, 13.924], [4.704, 13.96, 6.009], [1.098, 11.958, 5.107], [1.513, 1.17, 5.838], [11.911, 2.919, 10.457], [11.855, 6.52, 11.708], [0.081, 6.937, 10.096], [4.539, 12.079, 0.036], [5.984, 2.269, 12.825], [14.065, 0.613, 9.392], [6.721, 3.923, 8.528], [4.786, 7.329, 5.594], [5.007, 9.372, 12.082], [7.747, 4.699, 5.007], [14.142, 3.701, 4.08], [12.982, 12.629, 12.458], [7.192, 8.155, 3.001], [2.071, 7.681, 7.888], [13.293, 6.954, 6.168], [4.669, 5.052, 11.361]], "In": [[10.577, 9.714, 2.668], [7.292, 10.341, 9.818], [8.635, 4.417, 10.859], [8.837, 2.904, 1.706], [10.838, 13.435, 1.244], [10.83, 6.18, 3.715], [7.062, 0.088, 0.955], [3.546, 6.978, 2.716], [9.066, 9.853, 6.213]], "Sb": [[2.073, 12.086, 8.442], [10.838, 11.385, 8.91], [2.89, 0.575, 0.567], [10.217, 1.175, 8.371], [7.641, 13.18, 7.302]], "Se": [[10.889, 4.416, 1.282], [4.438, 4.144, 9.218], [12.473, 2.082, 3.654], [4.421, 7.984, 7.85], [3.642, 12.908, 2.072], [7.907, 5.921, 8.908], [6.631, 13.567, 4.815], [1.61, 3.263, 2.535], [5.281, 6.333, 0.877], [1.063, 10.334, 3.355], [3.366, 11.861, 5.962], [4.72, 11.023, 10.49], [3.75, 5.407, 4.789], [9.031, 0.408, 2.723], [1.128, 8.148, 5.811], [0.203, 3.699, 0.694], [1.919, 0.561, 8.167], [8.234, 10.371, 3.747], [9.422, 7.376, 1.928], [6.51, 3.166, 6.317], [14.111, 6.388, 12.397], [6.946, 4.239, 2.854], [5.223, 14.152, 8.268], [6.67, 4.805, 12.653], [1.4, 5.544, 8.756], [12.56, 0.108, 7.681], [12.106, 6.885, 9.397], [0.467, 12.277, 14.278], [10.285, 7.759, 12.921], [2.988, 4.128, 12.771], [0.492, 3.266, 6.291], [10.352, 12.149, 6.426], [8.322, 1.81, 13.6], [0.573, 13.183, 10.816], [1.612, 7.032, 0.976], [0.277, 14.053, 4.374], [6.647, 10.735, 7.221], [11.412, 8.498, 5.072], [13.515, 5.991, 3.755], [12.066, 12.097, 3.147], [1.183, 9.01, 9.693], [7.683, 2.202, 9.86], [11.086, 3.652, 8.401], [3.625, 7.285, 11.665], [8.83, 12.472, 10.187], [9.611, 9.059, 8.697], [10.932, 4.306, 12.2], [10.017, 4.411, 5.386], [12.843, 10.25, 11.649], [12.105, 0.883, 14.128], [7.264, 7.078, 5.488], [7.225, 8.711, 11.926], [9.954, 11.145, 0.085], [12.894, 8.978, 1.138], [14.249, 2.705, 10.577], [3.826, 9.842, 14.086], [6.877, 12.025, 0.051], [3.69, 13.613, 12.735], [10.849, 0.858, 10.881], [5.159, 1.931, 1.001], [3.659, 1.509, 4.947], [4.378, 9.067, 4.07], [14.267, 11.383, 7.117]]}}, "structure_relaxed_by_dft": {"cubic_cell_side_angstrom": 14.317, "positions_angstrom": {"Ge": [[13.82, 11.141, 1.718], [12.533, 2.635, 1.375], [11.533, 9.668, 13.495], [3.437, 6.436, 13.807], [4.689, 13.988, 5.916], [1.079, 11.959, 5.069], [1.455, 1.163, 5.96], [11.94, 2.854, 10.489], [11.817, 6.491, 11.712], [0.075, 6.878, 10.116], [4.453, 12.312, 0.226], [6.017, 2.518, 12.886], [14.079, 0.522, 9.466], [6.635, 3.688, 8.463], [4.898, 7.293, 5.631], [4.692, 9.582, 12.133], [7.848, 4.633, 4.967], [14.203, 3.679, 4.133], [12.977, 12.65, 12.523], [7.229, 8.084, 3.086], [2.103, 7.576, 7.88], [13.367, 6.931, 6.137], [4.922, 5.465, 11.003]], "In": [[10.594, 9.695, 2.649], [7.104, 10.377, 9.823], [8.538, 4.335, 10.936], [8.936, 2.951, 1.56], [10.786, 13.465, 1.236], [10.905, 6.128, 3.672], [7.013, 0.235, 1.146], [3.739, 7.044, 2.653], [9.144, 9.695, 6.31]], "Sb": [[2.044, 12.037, 8.446], [10.77, 11.452, 8.967], [2.968, 0.953, 0.394], [10.136, 1.144, 8.41], [7.619, 13.059, 7.135]], "Se": [[11.021, 4.47, 1.24], [4.474, 3.568, 9.293], [12.478, 2.124, 3.685], [4.475, 7.798, 7.924], [3.379, 13.344, 2.081], [7.79, 5.729, 8.866], [6.494, 13.419, 4.622], [1.622, 3.2, 2.567], [5.437, 6.787, 0.694], [1.141, 10.377, 3.272], [3.317, 11.896, 5.994], [4.58, 11.238, 10.474], [3.99, 5.373, 4.685], [9.142, 0.524, 2.809], [1.269, 7.935, 5.725], [0.223, 3.813, 0.785], [1.936, 0.53, 8.261], [8.284, 10.283, 3.838], [9.447, 7.361, 1.924], [6.736, 2.953, 6.195], [14.061, 6.498, 12.447], [7.122, 4.418, 2.745], [5.313, 14.131, 8.16], [6.929, 4.867, 12.868], [1.553, 5.492, 8.937], [12.584, 14.305, 7.776], [12.128, 6.735, 9.379], [0.461, 12.278, 14.275], [10.206, 7.77, 12.873], [3.266, 4.367, 12.64], [0.471, 3.284, 6.379], [10.413, 12.03, 6.435], [8.364, 1.647, 13.642], [0.553, 13.115, 10.892], [1.719, 6.943, 1.049], [0.215, 14.076, 4.472], [6.632, 10.611, 7.164], [11.491, 8.462, 5.071], [13.598, 5.971, 3.754], [12.083, 12.067, 3.114], [0.954, 8.993, 9.46], [7.788, 2.061, 9.842], [11.173, 3.555, 8.401], [3.17, 7.755, 11.804], [8.631, 12.599, 10.004], [9.588, 9.085, 8.868], [10.95, 4.26, 12.191], [10.111, 4.419, 5.415], [12.766, 10.3, 11.653], [12.236, 0.83, 14.202], [7.38, 7.014, 5.565], [6.925, 8.843, 11.953], [9.87, 11.151, 0.077], [12.875, 8.972, 1.094], [14.267, 2.596, 10.703], [3.624, 10.164, 14.189], [6.747, 12.077, 0.642], [3.969, 13.848, 12.783], [10.852, 0.803, 10.91], [5.2, 2.194, 1.112], [3.592, 1.59, 5.073], [4.52, 9.089, 4.156], [0.013, 11.193, 7.04]]}}, "run_times": ["melt and quench on a learned NEP in LAMMPS, and an anneal on PET-MAD-S 1.6, 6 runs (100 atoms): 748 to 1,102 s each on 4 vCPUs (AMD EPYC, Intel Xeon).", "r²SCAN+rVV10 relaxation in VASP, 6 runs (100 atoms): 547 to 1,148 s each on 16 vCPUs (AMD EPYC, Intel Xeon).", "r²SCAN response to a field in VASP, 4 runs (100 atoms): 928 to 2,407 s each on 16 vCPUs (AMD EPYC, Intel Xeon).", "r²SCAN+rVV10 force constants in VASP, 4 runs (100 atoms): 477 to 868 s each on 16 vCPUs (AMD EPYC).", "r²SCAN+rVV10 elastic constants in VASP, 6 runs (100 atoms): 812 to 1,132 s each on 16 vCPUs (AMD EPYC, Intel Xeon).", "HSE06 levels in VASP, 4 runs (100 atoms): 239 to 327 s each on 16 vCPUs (AMD EPYC, Intel Xeon).", "r²SCAN optical spectrum in VASP, 4 runs (100 atoms): 612 to 1,001 s each on 16 vCPUs (AMD EPYC, Intel Xeon)."]}